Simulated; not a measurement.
{"formula": "Pr", "space_group": "P6_3/mmc", "property": "optical response and colour of a metal", "method": {"name": "r²SCAN", "program": "our DFT code", "known_error": "In our tests on 21 metals, its reflectance near 633 nm missed the measured one by 4 percentage points in the median, but by 19 to 28 in copper, TiN and AuAl₂, and in an earlier test by 38 in VN."}, "notes": ["The spectrum is that of independent particles, without local fields or spin–orbit coupling. The free electrons' damping isn't calculated, but taken as 0.1 eV. The transitions between bands are smeared by 0.1 eV, and their lifetimes, which would smooth peaks and dips, are left out.", "A reflectance is a flat surface's at normal incidence, and the colour is that of its mirror reflection in daylight. They and ε are means over polarisations. The film is free-standing and has that mean ε, and the sunlight is AM1.5G. The sphere is far smaller than the wavelength, and a value for a range is a mean over photon energy.", "The 4f electrons of Pr are held in the core, so every transition from or to them is missing.", "The lowest plasmon is taken as the first energy at which ε₁ rises through zero with an ε₂ under 2, or under 5 if that zero is sharp. The strongest peak of energy loss can lie far higher. Over 8 eV ε₁ often grazes zero, so the plasmon can be many eV wide, and another zero could have counted. Its energy hasn't been tested against measurement.", "The remaining notes are on the crystal's structure and ground state.", "Pr is calculated as trivalent, with its 4f electrons held in the core, so their moment and levels are left out. Its PAW file is pslibrary's, regenerated with an added f projector that was set by agreement with VASP."], "caution": "The crystal's structure or ground state is in some doubt; see the notes after the results.", "values": {"unscreened_plasma_energy_of_free_electrons_eV": 4.1, "least_unscreened_plasma_energy_over_polarisations_eV": 3.86, "polarisation_of_plasmon_and_onset": "along c", "lowest_plasmon_eV": 10.89, "interband_onset_eV": null, "reflectance_percent": {"450 nm": 66, "550 nm": 65, "633 nm": 64, "650 nm": 64}, "permittivity_at_633_nm": {"ε1": -8.6, "ε2": 22}, "interband_ε2": {"0.5 eV": 62, "0.75 eV": 44, "1 eV": 47, "1.25 eV": 39, "1.5 eV": 28, "2 eV": 21, "3 eV": 10, "5 eV": 2.5}, "plasmonic_quality_−ε1/ε2_at_633_nm": 0.39, "colour_CIELAB": {"L*": 84, "a*": 0, "b*": -1, "C*": 1}, "sunlight_absorbed_by_an_opaque_piece_percent": 32, "daylight_through_a_10_nm_film_percent": 20, "width_of_hyperbolic_range_eV": 0.0, "absorption_of_a_small_sphere_in_water_um2_per_um3": {"400 to 700 nm": 15, "700 to 1350 nm": 4.2}, "mean_interband_ε2_from_800_to_2500_nm": 43}, "structure": {"cell": {"a": 3.753, "c": 12.031}, "sites": [["Pr", "2a", 0, 0, 0], ["Pr", "2c", "1/3", "2/3", 0.25]], "relaxed_in": "r²SCAN", "starting_structure": "a measured one from the Crystallography Open Database"}, "ground_state": {"method": "r²SCAN", "program": "our DFT code", "energy_above_hull_meV_per_atom": 0, "magnetic_order_without_4f_moments": "none"}, "notes_on_the_results": {"notes": ["The free electrons' plasma energy is 4.10 eV (3.9 across c and 4.5 along c). The plasmon is given for light polarised along c, where the crystal conducts best. With the transitions between bands, the lowest plasmon lies at 10.89 eV, where that polarisation's ε₁ rises through zero and ε₂, with the free electrons' part, is 0.52.", "Up to 8 eV, the mean ε₂ of the transitions between bands has a local peak of 2.2 at 7.4 eV. For light polarised along c, the ε₂ of the transitions between bands is already over 1 at 0.3 eV, the lowest energy that is looked at, so no onset is given. A clear window, in which it stays under 1 just above the plasmon, is looked for only where the plasmon lies under 5 eV.", "At 633 nm, depending on the polarisation, it reflects 62% across c and 67% along c, a contrast of 5 points.", "The absorption of a small sphere of it in water has no strong, clear peak between 0.5 and 5 eV, but rises to 212 μm² per μm³ by 5 eV. The sphere's plasmon needs ε₁ near −3.5 and a small ε₂.", "The remaining notes are on the crystal's structure and ground state.", "Its volume ends 6% larger than in the measured structure from which it began, which is beyond the usual error."]}, "run_times": {"this_property": ["Our DFT code, r²SCAN single point with independent-particle optics (4 atoms, 576 k-points, 60 empty bands): 4.2 min on 4 vCPUs (AMD EPYC)."]}}